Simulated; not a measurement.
{"formula": "C8H12FeN2O4S", "space_group": "Pmc2_1", "property": "relaxed structure and formation energy", "method": {"name": "r²SCAN+rVV10", "program": "dft", "known_error": "On molecular and organic crystals with hydrogen in our tests, none with a Hubbard U, it put 14 formation energies 0.1 eV per atom below their measured enthalpies, and made volumes 5% too small, on average. Its competing phases and elements may have used any of our builds. Put on one zero, their energies agreed within 0.13 meV per atom in nine of ten, but about one magnetic run in fifty ended in another state."}, "notes": ["The hull is built from a list of measured and predicted phases of these elements, in the same method. Most of those were relaxed by a learned potential and then loosely by DFT, which in a few left the potential's cell as it was.", "In our tests the cohesive energies of 22 transition metals missed by 0.4 eV per atom on average, and a compound carries its elements' errors in proportion.", "The formation energy leaves out zero-point energy, which matters with so much hydrogen, and in our tests those of compounds rich in N–H bonds lay 0.06 to 0.19 eV per atom below their measured enthalpies.", "An organic compound can lie far above the hull and still keep, since its bonds change only over high barriers.", "The groups are judged by their atoms' distances, and leave out bonds to metals.", "A label such as H1 counts that element's sites, in the structure's order.", "Our list of phases has no other structure of this formula, so none was compared.", "Its gap is called direct or indirect in the zone of the magnetic cell, which is twice as large as the crystal's primitive cell and folds its bands.", "Without a U, the gap in r²SCAN+rVV10 of a compound with moments on an open d shell can be several times too narrow.", "r²SCAN+rVV10 can choose the wrong magnetic order, or give one to a crystal that really has none."], "values": {"formation_energy_eV_per_atom": -0.424, "energy_above_hull_meV_per_atom": 163, "cohesive_energy_eV_per_atom": 4.66, "band_gap_eV": 1.32, "gap_is_direct": true, "least_direct_gap_eV": 1.32, "density_g_per_cm3": 1.9, "volume_Å3_per_atom": 9.0, "magnetic_order": "antiferromagnetic", "kind_of_order_is_decided_in_this_method": true, "net_moment_μB_per_formula_unit": 0.0, "covalent_groups_of_non_metals_per_formula_unit": {"C8H12N2": 1, "SO4": 1}, "dimensions_of_bonding": 3, "is_polar": true, "nearest_neighbours_Å": {"N–H": 1.02, "H–C": 1.09, "C–C": 1.39, "O–S": 1.48, "Fe–O": 2.04}, "neighbours": {"N": "2 H at 1.02 Å (105° apart), 1 C at 1.47 Å and 1 Fe at 2.15 Å (C–N–Fe 114°)", "H1, H2, H3, H4 and H5": "1 C at 1.09 to 1.10 Å", "H6": "1 N at 1.02 Å, facing 1 O at 2.33 Å (N–H···O 126°)", "H7": "1 N at 1.02 Å, facing 1 O at 2.12 Å (N–H···O 138°)", "Fe": "4 O (1 at 2.04, 1 at 2.07 and 2 at 2.28 Å) and 2 N at 2.15 Å [FeO₄N₂ octahedron, uneven bonds, angles 63 to 104°]", "C1, C2 and C4": "1 H at 1.09 Å and 2 C at 1.39 to 1.40 Å (C–C–C 120 to 122°)", "C3": "3 C (1 at 1.39, 1 at 1.40 and 1 at 1.51 Å)", "C5": "2 H at 1.09 and 1.10 Å (106° apart), 1 N at 1.47 Å and 1 C at 1.51 Å (N–C–C 117°)", "O1, O2 and O3": "1 S at 1.48 to 1.49 Å and 1 Fe at 2.04 to 2.28 Å (S–O–Fe 94 to 137°)", "S": "4 O (2 at 1.48 and 2 at 1.49 Å)"}, "lowest_mixture_of_other_formulas": [{"formula": "C", "share_of_atoms": 0.275}, {"formula": "NH3·H2O", "space_group": "Pbca", "share_of_atoms": 0.229, "formation_energy_eV_per_atom": -0.675}, {"formula": "(NH4)2CO3·H2O", "space_group": "Pnma", "share_of_atoms": 0.177, "formation_energy_eV_per_atom": -0.855, "structure_is_from": "OQMD"}, {"formula": "NH4FeS2", "space_group": "C2/m", "share_of_atoms": 0.143, "formation_energy_eV_per_atom": -0.474, "structure_is_from": "our own calculations"}, {"formula": "H2O", "space_group": "R-3", "share_of_atoms": 0.134, "formation_energy_eV_per_atom": -1.067, "structure_is_from": "the Materials Project"}, {"formula": "Fe3O4", "space_group": "Fd-3m", "share_of_atoms": 0.042, "formation_energy_eV_per_atom": -1.677, "structure_is_from": "the Materials Project"}], "energy_above_that_mixture_meV_per_atom": 163}, "structure": {"cell": {"a": 10.848, "b": 4.837, "c": 9.603}, "sites": [["N", "4c", 0.3438, 0.0664, 0], ["H", "2a", 0, 0.1346, 0.3644], ["H", "2a", 0, 0.6078, 0.2161], ["H", "4c", 0.1977, 0.4216, 0.1311], ["H", "4c", 0.2158, 0.2166, 0.422], ["H", "4c", 0.2382, 0.0793, 0.8206], ["H", "4c", 0.3376, -0.025, 0.6037], ["H", "4c", 0.364, 0.2717, -0.0058], ["Fe", "2b", 0.5, 0.1516, 0.4154], ["C", "2a", 0, 0.0313, 0.9408], ["C", "2a", 0, 0.4457, 0.1379], ["C", "4c", 0.1122, 0.1329, 0.989], ["C", "4c", 0.1118, 0.3421, 0.089], ["C", "4c", 0.2276, 0.0076, 0.9281], ["O", "2b", 0.5, 0.1064, 0.7474], ["O", "2b", 0.5, 0.4506, 0.5696], ["O", "4c", 0.3897, 0.4596, 0.286], ["S", "2b", 0.5, 0.4102, 0.7236]], "relaxed_in": "r²SCAN+rVV10", "before_relaxation": {"source": "a measured one from the Crystallography Open Database", "space_group": "Pmc2_1", "cell": {"a": 10.877, "b": 4.904, "c": 9.76}, "sites": [["N", "4c", 0.331, 0.046, 0], ["H", "2a", 0, 0.112, 0.3309], ["H", "2a", 0, 0.4962, 0.2063], ["H", "4c", 0.1879, 0.3443, 0.1125], ["H", "4c", 0.2269, 0.1874, 0.3808], ["H", "4c", 0.2502, 0.1037, 0.8197], ["H", "4c", 0.314, 0.0401, 0.5757], ["H", "4c", 0.3428, 0.2204, 0.0112], ["Fe", "2b", 0.5, 0.143, 0.401], ["C", "2a", 0, 0.012, 0.907], ["C", "2a", 0, 0.37, 0.13], ["C", "4c", 0.1114, 0.102, 0.963], ["C", "4c", 0.1115, 0.283, 0.074], ["C", "4c", 0.2328, 0.003, 0.902], ["O", "2b", 0.5, 0.135, 0.748], ["O", "2b", 0.5, 0.446, 0.555], ["O", "4c", 0.3922, 0.442, 0.26], ["S", "2b", 0.5, 0.426, 0.707]]}}, "measured": ["Measured at 293 K: a = 10.877 Å, b = 4.904 Å and c = 9.760 Å (New Journal of Chemistry, 2018; COD 7057831). The relaxed volume is 3.2% smaller. In the measured cell, the relaxed fractional coordinates put the farthest atom 0.55 Å from its measured place. One Fe atom's 2 nearest N in the measured crystal lie at a mean of 2.27 Å, and in the relaxed one the same atoms lie at a mean of 2.15 Å. Either the calculation or the measurement may be at fault, since published coordinates are often much less sure than the cell."], "notes_on_the_results": {"notes": ["DFT reaches this structure both by itself and after a learned potential has taken the relaxation's first steps. No distortion of lower symmetry was looked for, except any that an order of spins or orbitals brings, so the crystal may be unstable against one.", "Through its 2 N and 4 O, Fe shares an edge with 1 S, and corners with 2 S. Through its 4 O, S shares an edge with 1 Fe, and corners with 2 Fe. That count leaves out C.", "The formation energy is relative to N₂ molecules, H₂ molecules, ferromagnetic bcc Fe, graphite, O₂ molecules and orthorhombic S₈."]}, "run_times": {"relaxation_and_ground_state": ["The learned potential PET-OMat, first guess at the structure, which DFT may not use (56 atoms): 12 s on 4 vCPUs (Intel Xeon).", "r²SCAN+rVV10 single point, 20 runs: from 10 s (56 atoms, 24 k-points, light settings) to 77 s (112 atoms, 36 k-points, spin-polarised) on 16 vCPUs, summing to 11 min.", "r²SCAN+rVV10 relaxation, 2 runs (56 atoms, spin-polarised): 50 s (12 k-points, 9 steps) and 60 s (24 k-points, 10 steps) on 16 vCPUs (AMD EPYC).", "r²SCAN+rVV10 single point with band energies, 2 runs (112 atoms, 36 k-points, spin-polarised): 1.8 min (bands at 18 k-points) and 3.6 min (bands at 52 k-points) on 16 vCPUs (AMD EPYC).", "Together these used 4.8 vCPU-hours."]}}